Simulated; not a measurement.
{"formula": "Ba6RhZn2", "space_group": "P2_1/c", "property": "magnetic ground state among collinear orders", "method": {"name": "r²SCAN", "program": "dft", "known_error": "On metals with no moment on V to Ni or in an f shell in our tests, it told rightly whether a magnet has a net moment or is an antiferromagnet in 4 of 7, gave moments to 7 of 18 that have no magnetic order, and made weak magnets' moments several times too large. Its competing phases and elements may have used any of our builds. Put on one zero, their energies agreed within 0.13 meV per atom in nine of ten, but about one magnetic run in fifty ended in another state."}, "notes": ["The moments are spins alone, and a site's is that within a sphere whose radius is about 0.4 of its atom's shortest bond.", "r²SCAN can give a metal moments that are too large, or that the real one lacks, and can choose the wrong order."], "caution": "Some of these results are doubtful; see the notes after them.", "values": {"magnetic_order": "ferromagnetic", "kind_of_order_is_decided_in_this_method": false, "net_moment_μB_per_formula_unit": 0.33, "magnetisation_T": 0.009, "site_moments_μB": {"Zn": -0.08}, "spin_polarisation_at_fermi_level_percent": -9, "list_of_orders": [{"order": "parallel spins with another filling of the orbitals", "energy_meV_per_magnetic_atom": -5.4}, {"order": "parallel spins", "energy_meV_per_magnetic_atom": 0}, {"order": "no moments", "energy_meV_per_magnetic_atom": 47}]}, "structure": {"cell": {"a": 7.901, "b": 8.757, "c": 14.047, "beta": 123.53}, "sites": [["Ba", "4e", 0.1159, 0.0318, 0.2431], ["Ba", "4e", 0.2288, 0.6949, 0.063], ["Ba", "4e", 0.3764, 0.1699, 0.0625], ["Rh", "2a", 0, 0, 0], ["Zn", "4e", 0.2929, 0.1081, 0.7483]], "relaxed_in": "r²SCAN", "starting_structure": "a calculated one from the Alexandria database"}, "ground_state": {"method": "r²SCAN", "program": "dft", "energy_above_hull_meV_per_atom": 52}, "notes_on_the_results": {"notes": ["A rougher run with slight opposed spins ended close enough in energy to parallel spins that those may not be the lowest, so the kind of order isn't decided.", "By their coarse meshes of k-points, the list's energies can be several meV off.", "The polarisation is averaged over about 0.1 eV, and is negative since it favours the minority spin.", "This is the lowest state found from nine collinear starts. The list's distances and energies, per Zn, are from rougher runs with fewer k-points, on the structure relaxed from parallel spins. With the two compared states relaxed and with the full k-points, the best other state lies 44 meV per Zn higher. One rougher run, whose opposed spins are slight within the atomic spheres, ended 6.2 meV per Zn above parallel spins, and isn't counted among the other states. So parallel spins may lead by less or not at all."]}}